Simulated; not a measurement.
{"formula": "Ba3WN4", "space_group": "Pbca", "property": "Bader charges", "method": {"name": "r²SCAN, with Bader's analysis of the density", "program": "our DFT code", "known_error": "In our tests on over 100 crystals, our DFT code's and VASP's mean charges of an element differed by 0.01 e in the median, and by about 0.3 e at most, in perchlorates, where our DFT code's match a calculation with all the electrons."}, "notes": ["A Bader charge is not an oxidation state: in a salt it's usually smaller, and in an alloy it also counts how the atoms share the space.", "Our own script averages the atoms' charges, and gives any maximum of the density on a bond between two like atoms of a non-metal or metalloid to those atoms.", "The values leave out spin–orbit coupling.", "The remaining notes are on the crystal's structure and ground state.", "The gap in r²SCAN is typically 20 to 30% too narrow, by our tests."], "structure": {"cell": {"a": 10.433, "b": 12.2, "c": 10.902}, "sites": [["Ba", "8c", 0.0319, 0.1051, 0.1249], ["Ba", "8c", 0.1251, 0.6432, 0.0294], ["Ba", "8c", 0.1994, 0.1196, 0.7216], ["W", "8c", 0.1982, 0.1142, 0.4038], ["N", "8c", 0.0731, 0.0161, 0.3472], ["N", "8c", 0.1207, 0.2192, 0.5034], ["N", "8c", 0.1894, 0.5368, 0.506], ["N", "8c", 0.2111, 0.6779, 0.2727]], "relaxed_in": "r²SCAN", "starting_structure": "a calculated one from the Materials Project"}, "values": {"mean_charges_e": {"Ba": 1.43, "W": 2.26, "N": -1.64}, "mean_basin_volumes_Å3": {"Ba": 27.1, "W": 12.5, "N": 19.9}}, "ground_state": {"method": "r²SCAN", "program": "our DFT code", "energy_above_hull_meV_per_atom": 0, "magnetic_order": "none"}, "run_times": {"this_property": ["Our DFT code, r²SCAN single point with Bader charges (64 atoms, 36 k-points): 49 s on 16 vCPUs (AMD EPYC)."]}}